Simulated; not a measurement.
{"formula": "SiC", "crystal": "4H-SiC", "space_group": "P6_3mc", "property": "how much a point defect lowers the lattice thermal conductivity", "of": {"defect": "Sc on C's site", "site": "2b (0.3333, 0.6667, 0.4381)", "charge": 3, "unpaired_electrons": 2, "guest's_distance_from_that_site_in_r²SCAN_Å": 1.52, "masses_amu": {"Sc": 45.0, "C": 12.0}, "1e20_per_cm3_as_percent_of_the_atoms": 0.1}, "series": ["Defects on C's site in 4H-SiC, at a charge of +3, as scatterers of heat", "Sc on C's site in 4H-SiC, at each charge, as a scatterer of heat", "Sc on C's site in different crystals, at a charge of +3, as a scatterer of heat"], "method": {"programs": "VASP 6.6.1 for the forces, phono3py 4.13 for three-phonon scattering and the Boltzmann equation, FourPhonon 1.3 for four-phonon scattering, and our own scripts for the sum over the three lowest branches, isotope scattering (by Tamura's formula), relaxations, force constants and T-matrix", "steps": ["The defect's spin and starting structure were taken from a separate search of ours in VASP, among several structures. By that search's energies in r²SCAN, set against HSE06's band edges, this is its stable charge for Fermi levels from 0 to 0.62 eV above the valence-band top, in a gap of 3.14 eV.", "It was relaxed in r²SCAN in supercells of 72 and 256 sites, and from r²SCAN's structure in HSE06 and in PBEsol in 72, each at that method's own lattice constants, in a uniform background charge, with its spin held. Since one k-point can distort a defect in the small supercell, r²SCAN relaxed it there with 3 symmetric ones, and the force that one alone then leaves was taken out of the other two methods' relaxations. Its distances and stretching constants are given for the large supercell in r²SCAN, and for the small one in the other two. ", "In each of those, force constants were calculated for the guest and its first neighbours, and for any far-moved or spin-bearing atoms and their neighbours, by moves of ±0.02 Å, with symmetry used for equivalent atoms. In r²SCAN's small supercell that was done for the nearest 21 atoms, out to about the second neighbours, and every method takes the outer ones' part from there. HSE06 and PBEsol take the change from the small supercell to the large one from r²SCAN. Further out, to about 8 Å, the change in the force constants comes from the defect's strain and the pure crystal's third-order constants.", "Each phonon's rate of scattering is the T-matrix's, which holds to all orders for one defect in an endless crystal (after Mingo and others, 2010). It's averaged over the defect's orientations, multiplied by the concentration, and added to the phonon's other rates. A rate that is given for a frequency is a weighted mean over the phonons within about 12% of it, each scaled to it as the fourth power (or within about 20% and as the square, for the pure crystal's). So near a sharp resonance it can be far from the rate at that very frequency. Mass and bonds interfere, so their separate parts don't add up to the whole. A resonance here is a frequency at which one scattering channel's phase shift rises through an odd multiple of π/2, where that channel scatters as strongly as it can. It may be sharp or very broad, and is counted only if the shift goes on by at least 0.1π before it falls back. The shifts are found with the crystal's spectrum smoothed over about 0.2% of its highest frequency, so a resonance that needs a sharper feature of that spectrum, such as a flat band's edge, isn't counted. In 200 tests on coarser grids of frequencies and wavevectors, 96% gave the same result within 3%. In the others the lowest resonance moved by up to 60%, or was found on only one grid.", "The pure crystal was relaxed in each method, at 0 K and with no thermal expansion. HSE06's was relaxed in r²SCAN with the hybrid's change in the forces and stress added, as found in a supercell of 72 atoms.", "Its harmonic force constants come from moving each atom by ±0.02 Å, in r²SCAN in a supercell of 256 atoms. HSE06's and PBEsol's are those, plus the method's own difference from r²SCAN in 72 atoms. Each supercell has one k-point, away from Γ, and a cutoff of 420 eV. The dipoles' long-range part has VASP's Born charges in PBEsol, and the electronic permittivity in r²SCAN from our DFT code. It's multiplied by 1.02 in HSE06 and 0.92 in PBEsol, as fitted to their distant force constants.", "Its third- and fourth-order constants were fitted to the forces in small, randomly shaken supercells, in r²SCAN and in PBEsol. HSE06 has no fit of its own. It takes r²SCAN's, with the third order multiplied by 1.03, the ratio of the two methods' cubic forces in one shaken supercell.", "The conductivity is the lattice's alone, with three-phonon, four-phonon and natural isotope scattering, and is a mean over directions unless one is named. Relaxation times were summed over a mesh of 3,703 wavevectors, except in the three lowest branches, which our own script summed over 6,000 distinct ones that crowd towards Γ. There the three- and four-phonon rates are interpolated, with the three-phonon ones near Γ calculated on meshes two and four times as fine. For longer waves than were calculated, both are taken to fall as the square of the frequency. What the full solution of the Boltzmann equation adds to the relaxation times' result was taken from a mesh of 1,125 wavevectors, and the tunnelling between branches was added."], "known_error": "This method missed our pass mark against measurements at 300 K. For 11 impurities that give few free carriers, r²SCAN's added thermal resistivity is typically off by a factor of 1.6, either way, where the mark was 1.5. The worst three are off by 2.5 to 3, and the conductivity itself typically by 22%. Of 21 pairs of their samples that differ clearly, 15 are in the right order. A twelfth impurity gave no result. It's much worse for dopants that give free carriers. For five in Si, 3C-SiC and GaN, the measured added resistivity is typically four times r²SCAN's, and can be far more, probably because the carriers' own scattering is left out. So these values aren't those of a crystal with that many free carriers. The change in the force constants is cut off beyond the nearest atoms, in every method alike. Against r²SCAN's own forces for a frozen sound wave, on ten dopants, that put the bonds' part of the scattering off by about 10% in the middle of the acoustic band, and by a typical factor of 1.5 (2.7 at worst) at the lowest frequencies tested, either way. Against published calculations of 12 defects, r²SCAN's added resistivity is within 40% for nine. For three shallow dopants it's about two to four times smaller than theirs, which we haven't explained."}, "results": {"r²SCAN": {"mean_conductivity_at_300_K_without_free_carriers_W_per_m_K": {"pure": 412, "1e17 per cm³": 408, "1e18 per cm³": 382, "1e19 per cm³": 279, "1e20 per cm³": 130, "1e21 per cm³": 44.1}, "defects_per_cm3_that_lower_it_by": {"a tenth": 1.5e+18, "half": 2.9e+19}, "with_1e20_defects_per_cm3": {"fall_at_300_K_percent": 68, "added_thermal_resistivity_at_300_K_m_K_per_kW": 5.3, "conductivity_at_300_K_with_part_of_the_scattering_W_per_m_K": {"the change of mass alone": 262, "the change of the bonds alone": 139}, "other_conductivities_W_per_m_K": {"across c, at 300 K": {"pure": 438, "with_defects": 132}, "along c, at 300 K": {"pure": 360, "with_defects": 127}, "at 200 K": {"pure": 898, "with_defects": 210}, "at 400 K": {"pure": 260, "with_defects": 98.4}, "at 600 K": {"pure": 150, "with_defects": 70.1}, "with boundaries that limit free paths to 20 nm, at 300 K": {"pure": 32.1, "with_defects": 20.4}, "with boundaries that limit free paths to 100 nm, at 300 K": {"pure": 93.8, "with_defects": 36.9}, "with boundaries that limit free paths to 1000 nm, at 300 K": {"pure": 233, "with_defects": 59.7}}, "below_which_half_of_the_heat_is_carried_by_relaxation_times_at_300_K": {"frequency_THz": {"pure": 5.1}, "free_path_nm": {"pure": 700}}, "mean_scattering_rates_of_phonons_at_300_K_per_ns": {"2 THz": {"by_the_defects": 1.0, "by_their_mass_alone": 0.1, "by_their_bonds_alone": 0.84, "in_the_pure_crystal": 1.9}, "3 THz": {"by_the_defects": 9.1, "by_their_mass_alone": 0.59, "by_their_bonds_alone": 6.3, "in_the_pure_crystal": 6.6}, "4 THz": {"by_the_defects": 100, "by_their_mass_alone": 2.3, "by_their_bonds_alone": 49, "in_the_pure_crystal": 6.6}, "6 THz": {"by_the_defects": 150, "by_their_mass_alone": 22, "by_their_bonds_alone": 240, "in_the_pure_crystal": 22}, "8 THz": {"by_the_defects": 220, "by_their_mass_alone": 95, "by_their_bonds_alone": 180, "in_the_pure_crystal": 30}, "12 THz": {"by_the_defects": 220, "by_their_mass_alone": 36, "by_their_bonds_alone": 210, "in_the_pure_crystal": 100}}}, "lowest_resonance": {"frequency_THz": 4.7}, "the_guest's_neighbours": [{"to": "2 C", "distance_Å": 2.18, "stretching_constant_eV_per_Å2": 7.8}, {"to": "1 Si", "distance_Å": 2.32, "stretching_constant_eV_per_Å2": 13.7}, {"to": "2 Si", "distance_Å": 2.43, "stretching_constant_eV_per_Å2": 10.5}, {"to": "2 C", "distance_Å": 2.44, "stretching_constant_eV_per_Å2": 2.2}, {"to": "2 Si", "distance_Å": 2.48, "stretching_constant_eV_per_Å2": 8.2}, {"to": "1 Si", "distance_Å": 3.31, "stretching_constant_eV_per_Å2": -0.5}], "C's_neighbours_in_the_pure_crystal": [{"to": "3 Si", "distance_Å": 1.88, "stretching_constant_eV_per_Å2": 10.3}, {"to": "1 Si", "distance_Å": 1.89, "stretching_constant_eV_per_Å2": 9.6}], "principal_stiffnesses_against_moving_that_atom_alone_eV_per_Å2": {"Sc": [15.8, 25.0, 28.0], "C in the pure crystal": [25.0, 25.5, 25.5]}}, "HSE06": {"mean_conductivity_at_300_K_without_free_carriers_W_per_m_K": {"pure": 454, "1e17 per cm³": 449, "1e18 per cm³": 417, "1e19 per cm³": 299, "1e20 per cm³": 137, "1e21 per cm³": 46.7}, "defects_per_cm3_that_lower_it_by": {"a tenth": 1.3e+18, "half": 2.6e+19}, "with_1e20_defects_per_cm3": {"fall_at_300_K_percent": 70, "added_thermal_resistivity_at_300_K_m_K_per_kW": 5.1, "conductivity_at_300_K_with_part_of_the_scattering_W_per_m_K": {"the change of mass alone": 282, "the change of the bonds alone": 148}, "other_conductivities_W_per_m_K": {"across c, at 300 K": {"pure": 482, "with_defects": 139}, "along c, at 300 K": {"pure": 396, "with_defects": 134}, "at 200 K": {"pure": 973, "with_defects": 219}, "at 400 K": {"pure": 287, "with_defects": 104}, "at 600 K": {"pure": 165, "with_defects": 74.4}, "with boundaries that limit free paths to 20 nm, at 300 K": {"pure": 33.0, "with_defects": 20.9}, "with boundaries that limit free paths to 100 nm, at 300 K": {"pure": 98.2, "with_defects": 37.9}, "with boundaries that limit free paths to 1000 nm, at 300 K": {"pure": 251, "with_defects": 61.7}}, "below_which_half_of_the_heat_is_carried_by_relaxation_times_at_300_K": {"frequency_THz": {"pure": 5.1}, "free_path_nm": {"pure": 820}}, "mean_scattering_rates_of_phonons_at_300_K_per_ns": {"2 THz": {"by_the_defects": 0.99, "by_their_mass_alone": 0.1, "by_their_bonds_alone": 0.78, "in_the_pure_crystal": 1.8}, "3 THz": {"by_the_defects": 8.4, "by_their_mass_alone": 0.59, "by_their_bonds_alone": 5.8, "in_the_pure_crystal": 6.0}, "4 THz": {"by_the_defects": 89, "by_their_mass_alone": 2.3, "by_their_bonds_alone": 43, "in_the_pure_crystal": 5.9}, "6 THz": {"by_the_defects": 150, "by_their_mass_alone": 22, "by_their_bonds_alone": 230, "in_the_pure_crystal": 20}, "8 THz": {"by_the_defects": 220, "by_their_mass_alone": 92, "by_their_bonds_alone": 180, "in_the_pure_crystal": 30}, "12 THz": {"by_the_defects": 220, "by_their_mass_alone": 35, "by_their_bonds_alone": 210, "in_the_pure_crystal": 91}}}, "lowest_resonance": {"frequency_THz": 4.7}, "the_guest's_neighbours": [{"to": "2 C", "distance_Å": 2.17, "stretching_constant_eV_per_Å2": 8.1}, {"to": "1 Si", "distance_Å": 2.31, "stretching_constant_eV_per_Å2": 14.2}, {"to": "2 C", "distance_Å": 2.42, "stretching_constant_eV_per_Å2": 2.4}, {"to": "2 Si", "distance_Å": 2.42, "stretching_constant_eV_per_Å2": 11.3}, {"to": "2 Si", "distance_Å": 2.46, "stretching_constant_eV_per_Å2": 8.8}, {"to": "1 Si", "distance_Å": 3.28, "stretching_constant_eV_per_Å2": -0.3}], "C's_neighbours_in_the_pure_crystal": [{"to": "3 Si", "distance_Å": 1.88, "stretching_constant_eV_per_Å2": 10.8}, {"to": "1 Si", "distance_Å": 1.89, "stretching_constant_eV_per_Å2": 10.1}], "principal_stiffnesses_against_moving_that_atom_alone_eV_per_Å2": {"Sc": [16.4, 25.8, 28.5], "C in the pure crystal": [25.8, 26.3, 26.3]}}, "PBEsol": {"mean_conductivity_at_300_K_without_free_carriers_W_per_m_K": {"pure": 415, "1e17 per cm³": 410, "1e18 per cm³": 377, "1e19 per cm³": 268, "1e20 per cm³": 123, "1e21 per cm³": 41.8}, "defects_per_cm3_that_lower_it_by": {"a tenth": 1.1e+18, "half": 2.5e+19}, "with_1e20_defects_per_cm3": {"fall_at_300_K_percent": 70, "added_thermal_resistivity_at_300_K_m_K_per_kW": 5.7, "conductivity_at_300_K_with_part_of_the_scattering_W_per_m_K": {"the change of mass alone": 261, "the change of the bonds alone": 132}, "other_conductivities_W_per_m_K": {"across c, at 300 K": {"pure": 440, "with_defects": 125}, "along c, at 300 K": {"pure": 363, "with_defects": 119}, "at 200 K": {"pure": 888, "with_defects": 194}, "at 400 K": {"pure": 262, "with_defects": 93.4}, "at 600 K": {"pure": 151, "with_defects": 66.9}, "with boundaries that limit free paths to 20 nm, at 300 K": {"pure": 31.6, "with_defects": 20.0}, "with boundaries that limit free paths to 100 nm, at 300 K": {"pure": 92.0, "with_defects": 35.8}, "with boundaries that limit free paths to 1000 nm, at 300 K": {"pure": 230, "with_defects": 57.0}}, "below_which_half_of_the_heat_is_carried_by_relaxation_times_at_300_K": {"frequency_THz": {"pure": 4.9}, "free_path_nm": {"pure": 850}}, "mean_scattering_rates_of_phonons_at_300_K_per_ns": {"2 THz": {"by_the_defects": 1.3, "by_their_mass_alone": 0.12, "by_their_bonds_alone": 1.0, "in_the_pure_crystal": 2.2}, "3 THz": {"by_the_defects": 12, "by_their_mass_alone": 0.7, "by_their_bonds_alone": 8.4, "in_the_pure_crystal": 6.0}, "4 THz": {"by_the_defects": 230, "by_their_mass_alone": 2.7, "by_their_bonds_alone": 98, "in_the_pure_crystal": 5.8}, "6 THz": {"by_the_defects": 120, "by_their_mass_alone": 30, "by_their_bonds_alone": 170, "in_the_pure_crystal": 23}, "8 THz": {"by_the_defects": 200, "by_their_mass_alone": 80, "by_their_bonds_alone": 170, "in_the_pure_crystal": 35}, "12 THz": {"by_the_defects": 220, "by_their_mass_alone": 36, "by_their_bonds_alone": 210, "in_the_pure_crystal": 100}}}, "lowest_resonance": {"frequency_THz": 4.2}, "the_guest's_neighbours": [{"to": "2 C", "distance_Å": 2.17, "stretching_constant_eV_per_Å2": 7.7}, {"to": "1 Si", "distance_Å": 2.32, "stretching_constant_eV_per_Å2": 12.9}, {"to": "2 C", "distance_Å": 2.42, "stretching_constant_eV_per_Å2": 2.3}, {"to": "2 Si", "distance_Å": 2.43, "stretching_constant_eV_per_Å2": 10.3}, {"to": "2 Si", "distance_Å": 2.46, "stretching_constant_eV_per_Å2": 8.5}, {"to": "1 Si", "distance_Å": 3.3, "stretching_constant_eV_per_Å2": -0.4}], "C's_neighbours_in_the_pure_crystal": [{"to": "3 Si", "distance_Å": 1.88, "stretching_constant_eV_per_Å2": 10.4}, {"to": "1 Si", "distance_Å": 1.9, "stretching_constant_eV_per_Å2": 9.7}], "principal_stiffnesses_against_moving_that_atom_alone_eV_per_Å2": {"Sc": [15.4, 24.4, 26.6], "C in the pure crystal": [23.9, 24.5, 24.5]}}}, "agreement": "At 300 K, 1e20 of these defects per cm³ lower the mean conductivity by 68% in r²SCAN, 70% in HSE06 and 70% in PBEsol. So the methods agree closely on the added resistivity, whose largest value is 1.13 times the smallest. Beside that of the C that it replaces, the guest's mean stiffness is 10% lower in r²SCAN, 10% lower in HSE06 and 9% lower in PBEsol. In every method the change of the bonds alone scatters more than that of mass. The lowest resonance is at 4.7 THz in r²SCAN, 4.7 THz in HSE06 and 4.2 THz in PBEsol.", "structure": {"host": {"cell_in_Å": {"r²SCAN": {"a": 3.076, "c": 10.071}, "HSE06": {"a": 3.069, "c": 10.048}, "PBEsol": {"a": 3.079, "c": 10.08}}, "sites_in_r²SCAN": [["Si", "2a", 0.0, 0.0, 0.0], ["Si", "2b", 0.3333, 0.6667, 0.25], ["C", "2a", 0.0, 0.0, 0.1874], ["C", "2b", 0.3333, 0.6667, 0.4381]], "starting_structure": "a calculated one from the Alexandria database"}, "the_guest's_place_in_r²SCAN_as_fractions_of_the_cell": [0.83, 0.415, 0.367], "nearby_atoms_in_r²SCAN_in_Å_from_the_guest_with_x_along_a_and_y_in_the_plane_of_a_and_b": [["Sc", 0.0, 0.0, 0.0], ["C", -1.93, 0.7, 0.73], ["C", -0.36, -2.02, 0.73], ["Si", 1.36, 0.79, -1.7], ["Si", 1.29, -1.37, 1.54], ["Si", -0.54, 1.8, 1.54], ["C", 1.18, -1.09, -1.83], ["C", -0.35, 1.57, -1.83], ["Si", -2.01, 0.72, -1.27], ["Si", -0.38, -2.1, -1.27], ["Si", -1.98, -1.14, 1.41], ["C", -1.89, -1.09, -1.79], ["Si", 2.63, 1.52, 1.32]]}, "notes": {"on all the methods": ["These values are for this defect alone, spread at random, with no clusters or precipitates. The higher concentrations may be far more than the crystal can dissolve.", "A charged defect comes with free carriers or with other defects that balance its charge, and their own scattering is left out, as is any heat that carriers conduct. For a shallow dopant, the free carriers can scatter more than the dopant does.", "The charge's pull on the ions is included only within the supercell. In 16 tests in r²SCAN, carrying it on to 11 Å by Coulomb's law typically raised the added resistivity by about 10% (from −4 to +21%), so it's probably a little low here, unless other charges screen that pull. The rates at the lowest frequencies typically rose by half, and at most nearly threefold, while some others fell. In 56 more tests it moved the lowest resonance by over 10% in about a tenth, and at most by a factor of two.", "Scattering by the defect's spin, or by its hopping between equivalent distortions, is left out.", "In r²SCAN the guest has moved 1.5 Å off the site of the C that it replaces, so it isn't a plain substitution, and is more like an interstitial beside a vacancy.", "Spin–orbit coupling is left out.", "In r²SCAN, the added resistivity at 1e20 per cm³ changes by 3.8% without the finest mesh of wavevectors, by relaxation times, and by 2% if the second neighbours' own force constants come from the strain alone.", "In the small supercell, one k-point leaves a force of up to 0.17 eV/Å in r²SCAN on the structure that was relaxed with several. So the defect feels its periodic images strongly there, and the other methods' differences from r²SCAN are less sure.", "The pure crystal's own force constants and scattering rates were calculated once beforehand, in 392 core-hours, which the runs below leave out.", "VASP prints its BRMIX warning once in a charged cell's first, rough run, since that starts from neutral atoms' density. That one is harmless."]}, "run_times": ["r²SCAN relaxation in VASP, 3 runs (72 to 256 atoms): 606 to 3,147 s each on 32 vCPUs (Intel Xeon).", "r²SCAN relaxation in VASP (72 atoms): 119 s on 16 vCPUs (AMD EPYC).", "r²SCAN force constants in VASP, 3 runs (72 atoms): 1,320 to 1,693 s each on 16 vCPUs (AMD EPYC).", "the change in the force constants, and the supercell's stability, 4 runs: 2 to 3 s each on 4 vCPUs (AMD EPYC).", "r²SCAN force constants in VASP, 9 runs (256 atoms): 2,847 to 7,072 s each on 32 vCPUs (AMD EPYC, Intel Xeon).", "the T-matrix, and the Boltzmann equation in phono3py, 3 runs: 257 to 288 s each on 16 vCPUs (AMD EPYC, Intel Xeon).", "the scattering's phase shifts, for any resonances, 3 runs: 79 to 95 s each on 16 vCPUs (AMD EPYC, Intel Xeon).", "HSE06 relaxation in VASP (72 atoms): 508 s on 16 vCPUs (AMD EPYC).", "HSE06 single point, with the orbitals' phases, in VASP (72 atoms): 258 s on 16 vCPUs (Intel Xeon).", "HSE06 force constants in VASP, 4 runs (72 atoms): 1,110 to 3,336 s each on 16 vCPUs (AMD EPYC, Intel Xeon).", "PBEsol relaxation in VASP (72 atoms): 167 s on 16 vCPUs (AMD EPYC).", "PBEsol force constants in VASP (72 atoms): 1,302 s on 16 vCPUs (Intel Xeon)."]}